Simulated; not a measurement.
{"formula": "Li2MnSn3O8", "space_group": "R-3m", "property": "magnetic ordering temperature, exchange couplings and magnons", "method": {"name": "r²SCAN+U (U = 1.7 eV on Mn) fit to collinear orders' energies, with a classical Monte Carlo", "program": "The DFT code and UppASD 6.0.2", "known_error": "On oxides and fluorides with a U it was mostly too low, and came within a quarter of the measured ordering temperature for 7 of 9 in our first test but only 1 of 11 in a second, where it gave 0.1 to 2 times the measured one, and it was far too high for a ferromagnetic iodide."}, "notes": ["The couplings are from the energies of collinear orders, with the relaxed crystal held. 6 runs were made, in cells of up to 28 atoms. The k-meshes have 30 to 36 points.", "They are fitted to E = −Σ J e·e over pairs of unit vectors, so a positive J favours parallel spins. There are 3 couplings, out to 8.9 Å, which take in those of longer bonds. They have as many terms as there are energies, so nothing tests the fit.", "The magnons are from linear spin-wave theory without anisotropy.", "The Curie–Weiss temperature is much rougher than an ordering temperature, and can have the wrong sign where couplings compete.", "A coupling's neighbours are the number of such pairs that an atom of its first site has, on average.", "With the same couplings, quantum spins S would have mean-field and Curie–Weiss temperatures (S + 1)/S times as large as these classical ones.", "With a U the couplings and magnons may still be too strong. Classical spins order too low, which can hide that in the temperature.", "The values leave out spin–orbit coupling.", "The remaining notes are on the crystal's structure and ground state.", "In our tests on oxides of divalent Mn or Ni, the gap in r²SCAN with a U was mostly too narrow, by up to 1.8 eV.", "r²SCAN+U can choose the wrong magnetic order, or give one to a crystal that really has none."], "structure": {"cell": {"a": 6.242, "c": 15.41}, "sites": [["Li", "6c", 0, 0, 0.3853], ["Mn", "3a", 0, 0, 0], ["Sn", "9d", 0.5, 0, 0.5], ["O", "6c", 0, 0, 0.24], ["O", "18h", 0.1533, 0.8467, 0.0935]], "relaxed_in": "r²SCAN+U (U = 1.7 eV on Mn)", "starting_structure": "a calculated one, made by putting other elements into a structure from the Materials Project or the Crystallography Open Database and relaxing it with the learned potential PET-OMat"}, "values": {"neel_temperature_K": 7.9, "mean_field_temperature_K": 12, "curie_weiss_temperature_K": -15, "model_keeps_the_order": true, "magnon_bandwidth_meV": 1.4, "fastest_magnon_speed_km_per_s": 1.1, "slowest_magnon_speed_km_per_s": 0.43, "mean_spins_with_what_they_induce_μB": {"Mn": 5.0}, "chief_couplings": [{"pair": "Mn–Mn", "distance_Å": 6.24, "neighbours": 6, "spins": "parallel", "J_meV": -0.07}, {"pair": "Mn–Mn", "distance_Å": 6.27, "neighbours": 6, "spins": "opposed", "J_meV": -0.57}, {"pair": "Mn–Mn", "distance_Å": 8.85, "neighbours": 6, "spins": "opposed", "J_meV": 0.0}]}, "ground_state": {"method": "r²SCAN+U", "program": "dft", "energy_above_hull_meV_per_atom": 28, "magnetic_order": "antiferromagnetic"}, "notes_on_the_results": {"notes": ["All of one atom's couplings add up to: Mn +3.00 meV. In such a sum each counts as positive where it favours this order. In the model, parallel spins lie 3.4 meV per spin above this order, with the structure held.", "In the model this order is stable against every small turn, so no spiral, canting or other order lies lower."]}, "run_times": {"this_property": ["r²SCAN+U single point, 2 runs (28 atoms, 32 k-points, spin-polarised): 25 to 27 s each on 4 vCPUs (Intel Xeon).", "r²SCAN+U single point, 4 runs (28 atoms, spin-polarised): from 10 s (30 k-points) to 14 s (36 k-points) on 16 vCPUs (Intel Xeon), summing to 47 s.", "UppASD, classical Heisenberg Monte Carlo temperature scan with the model's ground state and spin waves (2 spins and 18 couplings per cell, supercells of some thousands of spins): 17 s on 16 vCPUs (AMD EPYC).", "Together these used 21 vCPU-minutes."]}}